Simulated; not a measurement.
{"formula": "MnPt5Ag2", "space_group": "I4/mmm", "property": "magnetic ground state among collinear orders", "method": {"name": "r²SCAN", "program": "dft", "known_error": "On metals of V to Ni other than oxides and halides in our tests, it told rightly whether a magnet has a net moment or is an antiferromagnet in 82 of 96, made strong magnets' net moments 14% too large on average, and gave moments to 13 of 22 that have no magnetic order. Its competing phases and elements may have used any of our builds. Put on one zero, their energies agreed within 0.13 meV per atom in nine of ten, but about one magnetic run in fifty ended in another state."}, "notes": ["The moments are spins alone, and a site's is that within a sphere whose radius is about 0.4 of its atom's shortest bond.", "A label such as Pt1 counts that element's sites, in the structure's order.", "The values with spin–orbit coupling rest on a further run, with no atom moved and the spins started along c. All the others leave it out.", "Moments that are too large can reverse the polarisation's sign, as they do in iron.", "In our tests r²SCAN made most magnetic metals' net moments too large, a few by over half. A weak moment can be several times too large, and even a large one may not be real."], "caution": "Some of these results are doubtful; see the notes after them.", "structure": {"cell": {"a": 3.946, "c": 16.026}, "sites": [["Mn", "2a", 0, 0, 0], ["Pt", "2b", 0, 0, 0.5], ["Pt", "8g", 0, 0.5, 0.1187], ["Ag", "4e", 0, 0, 0.2507]], "relaxed_in": "r²SCAN", "starting_structure": "a calculated one from the Alexandria database"}, "values": {"magnetic_order": "ferromagnetic", "kind_of_order_is_decided_in_this_method": false, "net_moment_μB_per_formula_unit": 5.34, "magnetisation_T": 0.5, "site_moments_μB": {"Mn": 4.09, "Pt1": 0.36, "Pt2": 0.21}, "spin_polarisation_at_fermi_level_percent": -12, "with_spin_orbit": {"sizes_of_spin_moments_μB": {"Mn": 4.05, "Pt": {"from": 0.17, "to": 0.31}}, "net_spin_moment_μB_per_formula_unit": 5.06}, "without_it_on_the_same_k_points": {"sizes_of_spin_moments_μB": {"Mn": 4.08, "Pt": {"from": 0.19, "to": 0.35}}, "net_spin_moment_μB_per_formula_unit": 5.21}, "list_of_orders": [{"order": "parallel spins", "energy_meV_per_magnetic_atom": 0}, {"order": "spins opposed in none of the Mn–Mn pairs at 3.95 Å and all at 8.47 Å", "energy_meV_per_magnetic_atom": 0.8}, {"order": "spins opposed in half of the Mn–Mn pairs at 3.95 Å and half at 8.47 Å", "energy_meV_per_magnetic_atom": 2.6}, {"order": "spins opposed in half of the Mn–Mn pairs at 3.95 Å and 1/4 at 8.47 Å", "energy_meV_per_magnetic_atom": 10.0}, {"order": "spins opposed in all of the Mn–Mn pairs at 3.95 Å and half at 8.47 Å", "energy_meV_per_magnetic_atom": 61}]}, "ground_state": {"method": "r²SCAN", "program": "dft", "energy_above_hull_meV_per_atom": 52}, "notes_on_the_results": {"notes": ["By their coarse meshes of k-points, the list's energies can be several meV off.", "The polarisation is averaged over about 0.1 eV, and is negative since it favours the minority spin.", "The magnetic order is undecided, since the lowest states are too close to rank with confidence. One of them has opposed spins and no net moment, and the values are for another.", "This is the lowest state found from six collinear starts. The list's distances and energies, per Mn, are from rougher runs with fewer k-points, on the structure relaxed from parallel spins. With the two compared states relaxed and with the full k-points, the best other state lies 1.8 meV per Mn higher.", "By our own fit to the orders' energies, the couplings compete. So a non-collinear order, which this search leaves out, may be lower."]}}